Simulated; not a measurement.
{"formula": "Ca2BiVO6", "space_group": "Cmc2_1", "property": "point defect", "of": {"defect": "O vacancy", "site": ["O", "8b", 0.1525, 0.496, 0.7532]}, "method": {"name": "DD-RSH-CAM supercell at one k-point, with the atoms held where r²SCAN left them after a search in PBEsol, and corrected for its size", "program": "VASP 6.6.1, with our DFT code for the band gap and the permittivities, and pydefect 0.10.1 for the correction", "known_error": "Seven anion vacancies' levels were 0.2 eV from measured ones on average."}, "notes": ["VASP then ran DD-RSH-CAM on three of the defect's structures and on the perfect cell, with the atoms held. Those are the states that were stable in r²SCAN or might become so, and the hybrid hasn't tested any other charge. The valence-band top is the perfect cell's highest level, moved by r²SCAN's step from its k-point to the true top, and the gap of 5.5 eV is DD-RSH-CAM's by our DFT code. These values leave out spin–orbit coupling, which hardly changes the ground state's gap. DD-RSH-CAM's share of exact exchange falls from 100% at short range to 26% at long range, which is the inverse of the crystal's electronic permittivity, and is half way between at 0.4 Å. Where a band edge is made of d levels whose shell isn't full, DD-RSH-CAM's gap can be far too wide: by 1 to 3 eV in the monoxides from MnO to NiO (Liu et al., 2020, J. Phys.: Condens. Matter 32, 015502). In our tests it is 0.7 eV too wide in TiO₂, whose shell is empty, and in LiCoO₂, whose cobalt has no moment, it is 6.5 eV where HSE06 gives 4.2."], "caution": "Some of these results are doubtful; see the notes after them.", "values": {"host_band_gap_eV": 5.47, "stable_charges": [2, 0], "further_charges_may_be_stable": true, "transition_levels": [{"charges": "+2/0", "above_valence_band_eV": 2.93, "below_conduction_band_eV": 2.54}]}, "structure": {"cell": {"a": 8.877, "b": 11.937, "c": 5.545}, "sites": [["Ca", "8b", 0.1965, 0.1064, 0], ["Bi", "4a", 0, 0.4099, 0.0139], ["V", "4a", 0, 0.1836, 0.4523], ["O", "4a", 0, 0.0534, 0.3216], ["O", "4a", 0, 0.1825, 0.7621], ["O", "8b", 0.1525, 0.496, 0.7532], ["O", "8b", 0.1559, 0.2475, 0.3343]], "relaxed_in": "r²SCAN", "starting_structure": "a calculated one from the Materials Project"}, "ground_state": {"method": "r²SCAN", "program": "our DFT code", "energy_above_hull_meV_per_atom": 0, "magnetic_order": "none"}, "notes_on_the_results": {"notes": ["Charges from +2 to 0 were calculated, in a supercell of 80 atoms whose images lie 10.5 Å apart. There, at one mean-value k-point, away from Γ, VASP relaxed eight defect structures with PBEsol, and then, with r²SCAN, the best at each charge that the defect held. A relaxation stops, often at its first step in the second functional, once it is predicted to gain under 4 meV more in the first or 8 meV in the second, and that gain is counted. One that runs out of steps may have up to 50 meV left. The size correction (after Kumagai and Oba) uses a static permittivity of 9.9 to 15.7 by axis. Of three sites it is on the one that is lowest at a charge of +2, by 1.37 and 1.44 eV in PBEsol. Its other charges were started only there, and on another site its levels may differ. Of the four sites that O has, only three were calculated.", "As the Fermi level rises through the gap, the defect's charge goes from +2 to 0. (+2/0) lies 2.93 eV above the valence-band top and 2.54 eV below the conduction-band bottom. It takes more than one electron at once, but there the charge +1 lies 0.06 eV higher, so near that a negative U isn't shown. No negative state was found to be stable in the gap.", "Counting from the valence-band top, the study from r²SCAN's energies, in HSE06's gap of 4.2 eV, has (+2/0) at 2.28 eV. That puts (+2/0) 1.93 eV below HSE06's conduction-band bottom.", "At a charge of +2, its 2 nearest Bi (at first 2.20 to 2.23 Å away) move about 0.3 Å outwards, and its 2 nearest Ca (at first 2.29 to 2.32 Å away) move about 0.2 Å outwards. At a charge of 0, its 2 nearest Bi (at first 2.20 to 2.23 Å away) move about 0.1 Å inwards, and its 2 nearest Ca (at first 2.29 to 2.32 Å away) move about 0.1 Å outwards.", "No run was made at a negative charge, since the search stops where PBEsol shows no level of the defect's own for more electrons, so such a state isn't ruled out.", "The remaining notes are on the crystal's structure and ground state.", "Without spin–orbit coupling, a wide gap in r²SCAN of an oxide of Bi is typically within about 10% of the measured edge of absorption."]}, "run_times": {"this_property": ["Our DFT code, r²SCAN DFPT permittivity and Born charges with their ground state (20 atoms, 36 k-points, further k-points of its own for the field's response): 95 s on 4 vCPUs (Intel Xeon Platinum 8175M).", "Our DFT code, RPA@r²SCAN dielectric matrix at one q-point with its ground state (20 atoms, 2 k-points, 1,226 empty bands, 150 eV screening cutoff): 18 s on 16 vCPUs (AMD EPYC).", "Our DFT code, DD-RSH-CAM single point (20 atoms, 36 k-points): 70 s on 16 vCPUs (AMD EPYC).", "Our DFT code, DD-RSH-CAM's screened stand-in single point with band energies (20 atoms, 36 k-points, bands at 4 k-points): 2.2 min on 16 vCPUs (AMD EPYC).", "Our DFT code, r²SCAN single point (20 atoms, 36 k-points): 10 s on 4 vCPUs (AMD EPYC 9R45).", "Our DFT code, HSE06 single point with band energies (20 atoms, 36 k-points, bands at 4 k-points): 1.8 min on 16 vCPUs (AMD EPYC).", "Our DFT code, r²SCAN single point with band energies (20 atoms, 64 k-points, bands at 4 k-points): 21 s on 4 vCPUs (Intel Xeon 6975P-C).", "Our DFT code, r²SCAN DFPT Γ-point phonons, permittivity and Born charges with their ground state (20 atoms, 36 k-points, further k-points of its own for the field's response): 6 s on one H100 GPU.", "pydefect, finite-size charge corrections, 10 runs: 2 s each on 4 vCPUs, summing to 20 s.", "Its runs, timed or not, include those on the perfect crystal, and the semilocal search for the defect's structures."]}}